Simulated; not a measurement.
{"formula": "Mg2PdSi2", "space_group": "P4/mbm", "property": "optical response and colour of a metal", "method": {"name": "r²SCAN", "program": "dft", "known_error": "In our tests on 21 metals, its reflectance near 633 nm missed the measured one by 4 percentage points in the median, but by 19 to 28 in copper, TiN and AuAl₂, and in an earlier test by 38 in VN."}, "notes": ["The spectrum is that of independent particles, without local fields or spin–orbit coupling. The free electrons' damping isn't calculated, but taken as 0.1 eV. The transitions between bands are smeared by 0.1 eV, and their lifetimes, which would smooth peaks and dips, are left out.", "A reflectance is a flat surface's at normal incidence, and the colour is that of its mirror reflection in daylight. They and ε are means over polarisations. The film is free-standing and has that mean ε, and the sunlight is AM1.5G. The sphere is far smaller than the wavelength, and a value for a range is a mean over photon energy.", "The lowest plasmon is taken as the first energy at which ε₁ rises through zero with an ε₂ under 2, or under 5 if that zero is sharp. The strongest peak of energy loss can lie far higher. Over 8 eV ε₁ often grazes zero, so the plasmon can be many eV wide, and another zero could have counted. Its energy hasn't been tested against measurement."], "caution": "The crystal's structure or ground state is in some doubt; see the notes after the results.", "values": {"unscreened_plasma_energy_of_free_electrons_eV": 4.42, "least_unscreened_plasma_energy_over_polarisations_eV": 3.82, "polarisation_of_plasmon_and_onset": "along c", "lowest_plasmon_eV": 15.62, "interband_onset_eV": null, "reflectance_percent": {"450 nm": 53, "550 nm": 52, "633 nm": 50, "650 nm": 50}, "permittivity_at_633_nm": {"ε1": 18, "ε2": 21}, "interband_ε2": {"0.5 eV": 10, "0.75 eV": 5.2, "1 eV": 4.6, "1.25 eV": 6.5, "1.5 eV": 9.3, "2 eV": 22, "3 eV": 18, "5 eV": 8.1}, "colour_CIELAB": {"L*": 77, "a*": -1, "b*": 0, "C*": 2}, "sunlight_absorbed_by_an_opaque_piece_percent": 48, "daylight_through_a_10_nm_film_percent": 16, "width_of_hyperbolic_range_eV": 0.39, "absorption_of_a_small_sphere_in_water_um2_per_um3": {"400 to 700 nm": 11, "700 to 1350 nm": 5.8}, "mean_interband_ε2_from_800_to_2500_nm": 6.3}, "structure": {"cell": {"a": 6.299, "c": 4.217}, "sites": [["Mg", "4g", 0.1746, 0.6746, 0], ["Pd", "2b", 0, 0, 0.5], ["Si", "4h", 0.3659, 0.8659, 0.5]], "relaxed_in": "r²SCAN", "starting_structure": "a calculated one from the Alexandria database"}, "ground_state": {"method": "r²SCAN", "program": "dft", "energy_above_hull_meV_per_atom": 43, "magnetic_order": "none"}, "notes_on_the_results": {"notes": ["The free electrons' plasma energy is 4.42 eV (3.8 across c and 5.4 along c). The plasmon is given for light polarised along c, where the crystal conducts best. That polarisation's ε₁ first rises through zero at 1.42 eV, but with an ε₂ of 5.3 that is too damped to count as a plasmon. The lowest zero that is sharp, or has little loss, is the plasmon at 15.62 eV.", "Up to 8 eV, the mean ε₂ of the transitions between bands has a local peak of 27 at 2.3 eV. For light polarised along c, the ε₂ of the transitions between bands is already over 1 at 0.3 eV, the lowest energy that is looked at, so no onset is given. A clear window, in which it stays under 1 just above the plasmon, is looked for only where the plasmon lies under 5 eV.", "At 633 nm, by axis, ε is 25 + 25i across c and 2.3 + 12i along c. Depending on the polarisation, it reflects 54% across c and 43% along c, a contrast of 11 points.", "Between 0.5 and 5 eV, a small sphere of it in water absorbs with its most prominent peak at 1.32 eV, where its cross-section for each volume is 13 μm² per μm³ and ε is −3.9 + 4.2i for the polarisation that absorbs most. By 5 eV that cross-section has risen further, to 64. The sphere's plasmon needs ε₁ near −3.5 and a small ε₂.", "From 0.92 eV to 1.31 eV the crystal is hyperbolic: ε₁ is negative for one polarisation and positive for another, and in both larger in size than ε₂. The loss matters least at 1.10 eV, where ε is 14 + 7.5i across c and −16 + 5.8i along c. Its lower end is set by the positive ε₁, and just beyond it ε is 4.7 + 5.2i across c. Its upper end is set by the negative ε₁, and just beyond it ε is −3.9 + 4.2i along c.", "The remaining notes are on the crystal's structure and ground state.", "Another structure of this formula, one from OQMD in space group C2/m, lies 22 meV per atom below the crystal."]}, "run_times": {"this_property": ["r²SCAN single point with independent-particle optics (10 atoms, 350 k-points, 175-point k-mesh for the optics, 109 bands, k·p interpolation between the k-points): 45 s on 4 vCPUs (AMD EPYC)."]}}